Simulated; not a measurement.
{"reaction": "Zn(C5Me5)2 → Zn(C5Me5) + C5Me5", "what": "Loss of C5Me5 from bis(pentamethylcyclopentadienyl)zinc as a radical, in the gas", "ligands": {"C5Me5": "pentamethylcyclopentadienyl"}, "about": "Each species is calculated as one uncharged molecule in vacuum, in its lowest form found, whatever its form in a real solid, liquid or vapour. Molecules are chosen to fill series, and some have never been made.", "series": ["Loss of C5Me5 from M(C5Me5)2 as a radical, in the gas", "Loss of X from ZnX2 as a radical, in the gas"], "method": {"program": "The DFT code, in Gaussian basis sets, with all electrons and scalar relativity (X2C).", "structures": "Shapes, conformers and spins were searched with the learned potential OrbMol-v2. The lowest few of each spin were then relaxed in PBE0-D3(BJ), which also gave the harmonic vibrations. That used x2c-TZVPPall on C and H, and the energies' basis on other atoms.", "energies": "Single points on those structures, each with a search for lower electronic states, in x2c-TZVPPall (quadruple zeta from K on) with added diffuse functions, and with no counterpoise correction. Open shells are unrestricted, and so is a singlet where that lowers it. Each species has the spin that is lowest in ωB97M-V, which is the main method. ωB97M(2) is a double hybrid.", "thermal_terms": "An ideal gas at 1 bar, of rigid rotors with PBE0-D3(BJ)'s unscaled harmonic vibrations. The entropy of modes under about 100 cm⁻¹ is damped by Grimme's formula. Only one conformer counts, so entropies and free energies of floppy molecules are rough. All the methods share these terms, and the spin–orbit shift.", "charges_and_bond_orders": "Intrinsic charges and spin populations come from the DFT code's own form of intrinsic atomic orbitals, and bond orders are Wiberg–Mayer indices in similar orbitals.", "spin_orbit_coupling": "Only degenerate radicals' first-order lowering is counted, from their PBE0 orbitals, or for a free atom from the DFT code's built-in PBE atom."}, "check_against_measurements": "This reaction counts as unchecked, as the check had too few cases like it. On 36 measured main-group bond enthalpies (nearly all to H, halogens or alkyls, and none of them to Ga or In), ωB97M-V is off by a mean of 10 kJ/mol (3.1%), and passes the marks that were set beforehand.", "check_of_the_search": "Of 139 random reactions that were searched again, with 2.5 times the effort and other random starts, 0 of 263 species and 2 of 32 saddles came out over 4 kJ/mol lower. The largest fall in a barrier was 41 kJ/mol (13%). The reaction enthalpies moved by a mean of 0.1 kJ/mol (0.04%). That leaves out 1 whose repeat hadn't ended.", "products_less_reactants": {"enthalpy_at_298_K_kJ_per_mol": {"ωB97M-V": 232.0, "PBE0-D3(BJ)": 219.7, "r²SCAN-D4": 211.2, "ωB97M(2)": 240.5}, "agreement": "The 4 values agree on its sign. They span 29 kJ/mol, or 13% of ωB97M-V's.", "its_parts_kJ_per_mol": {"ωB97M-V electronic energy": 242.7, "spin–orbit shift": 0.0, "PBE0-D3(BJ) zero-point energy": -11.0, "heating to 298 K": 0.3}, "PBE0-D3(BJ)_entropy_at_298_K_J_per_mol_K": 179, "ωB97M-V_Gibbs_energy_at_1_bar_kJ_per_mol": {"298 K": 179, "500 K": 139, "700 K": 100}, "D3(BJ)_dispersion's_part_of_PBE0's_value_kJ_per_mol": 37.7}, "the_broken_bond_in_PBE0-D3(BJ)": {"ligand": "C5Me5", "binds": "by 1 of its 5 possible donor atoms", "distances_Å": {"Zn–C": [1.982, 2.595, 2.611, 3.246, 3.256]}, "sum_of_those_bonds'_orders": 0.65, "relaxed_force_constant_N_per_m": 184, "ligand's_intrinsic_charge_e": -0.58, "ligand's_Bader_charge_e": -0.43, "electronic_energy_to_part_the_unrelaxed_fragments_kJ_per_mol": 279, "their_relaxation_afterwards_kJ_per_mol": {"the rest": -3, "the ligand": -46}}, "ceilings_on_the_rate": {"method": "A rough ceiling, as no path was searched: the equilibrium constant, times the rate at which the two products would rejoin if every collision of hard spheres 5 Å across did so, and at most kT/h. A barrier to rejoining, a change of spin or the need to line up makes the real rate lower, perhaps by powers of ten. It's the forward rate alone, in the high-pressure limit, so a small molecule at a reactor's pressure can be far slower, and a surface far faster. The rates aren't checked against measurements, and an error of 10 kJ/mol changes one 8-fold at 300 °C. The methods share their entropies, whose error can be tenfold too, and isn't in the spread.", "200 °C": {"log10_of_the_rate_per_s": {"ωB97M-V": -6.3, "PBE0-D3(BJ)": -5.0, "r²SCAN-D4": -4.1, "ωB97M(2)": -7.3}, "spread_across_methods_in_powers_of_ten": 3.2, "in_ωB97M-V": {"set_by": "the products' parting", "ΔH_kJ_per_mol": 230, "log10_of_the_prefactor_of_exp(−ΔH/RT)_per_s": 19.1}}, "300 °C": {"log10_of_the_rate_per_s": {"ωB97M-V": -1.8, "PBE0-D3(BJ)": -0.7, "r²SCAN-D4": 0.1, "ωB97M(2)": -2.6}, "spread_across_methods_in_powers_of_ten": 2.7, "in_ωB97M-V": {"set_by": "the products' parting", "ΔH_kJ_per_mol": 229, "log10_of_the_prefactor_of_exp(−ΔH/RT)_per_s": 19.1}}, "400 °C": {"log10_of_the_rate_per_s": {"ωB97M-V": 1.4, "PBE0-D3(BJ)": 2.3, "r²SCAN-D4": 3.0, "ωB97M(2)": 0.7}, "spread_across_methods_in_powers_of_ten": 2.3, "in_ωB97M-V": {"set_by": "the products' parting", "ΔH_kJ_per_mol": 228, "log10_of_the_prefactor_of_exp(−ΔH/RT)_per_s": 19.1}}}, "species": [{"species": "Zn(C5Me5)2", "name": "bis(pentamethylcyclopentadienyl)zinc", "formula": "C20H30Zn", "spin": "singlet", "starts_relaxed": {"by the learned potential": 32, "by DFT, until clearly higher": 4}, "in_PBE0-D3(BJ)": {"bonds_to_the_centre": [{"ligand": "C5Me5", "count": 1, "binds": "by 5 of its 5 possible donor atoms", "distances_Å": {"Zn–C": [2.19, 2.214, 2.223, 2.256, 2.264]}, "sum_of_those_bonds'_orders": 0.43, "ligand's_intrinsic_charge_e": -0.84}, {"ligand": "C5Me5", "count": 1, "binds": "by 1 of its 5 possible donor atoms", "distances_Å": {"Zn–C": [1.982, 2.595, 2.611, 3.246, 3.256]}, "sum_of_those_bonds'_orders": 0.65, "relaxed_force_constant_N_per_m": 184, "ligand's_intrinsic_charge_e": -0.58}], "angles_degrees": {"C5Me5–Zn–C5Me5": [166]}, "centre's_charge_e": {"intrinsic": 1.42, "Bader": 0.91}, "dipole_moment_D": 1.42, "highest_filled_level_eV": -5.14, "orbital_gap_eV": 4.48, "zero_point_energy_kJ_per_mol": 1161.2, "entropy_at_298_K_J_per_mol_K": 737, "strongest_harmonic_infrared_bands_[cm⁻¹,km/mol]": [[3022, 199], [3034, 283], [3074, 88], [3124, 80], [3129, 79]], "atoms_Å": "Zn 0.000 0.000 0.000; C 0.330 3.242 0.747; C 0.602 1.840 1.174; C -0.250 1.015 1.962; C -1.542 1.423 2.588; C 0.400 -0.249 2.139; C -0.078 -1.363 3.008; C 1.656 -0.192 1.457; C 2.694 -1.263 1.436; C 1.774 1.096 0.861; C 2.928 1.590 0.059; H 0.660 3.419 -0.279; H -0.734 3.476 0.791; H 0.848 3.963 1.386; H -1.383 1.854 3.581; H -2.061 2.175 1.991; H -2.219 0.576 2.709; H 0.264 -1.233 4.040; H -1.168 -1.418 3.034; H 0.291 -2.331 2.666; H 3.243 -1.272 0.492; H 3.428 -1.122 2.236; H 2.256 -2.253 1.570; H 3.448 0.772 -0.441; H 3.660 2.110 0.686; H 2.605 2.290 -0.713; C -1.983 1.839 -2.023; C -0.767 1.011 -2.263; C -0.645 -0.396 -1.832; C -1.850 -1.307 -1.913; C 0.648 -0.851 -2.382; C 1.127 -2.260 -2.289; C 1.252 0.209 -2.999; C 2.604 0.251 -3.624; C 0.379 1.361 -2.923; C 0.749 2.702 -3.458; H -1.791 2.898 -2.196; H -2.806 1.544 -2.682; H -2.350 1.738 -0.997; H -2.139 -1.461 -2.959; H -1.651 -2.288 -1.480; H -2.714 -0.888 -1.392; H 0.570 -2.919 -2.964; H 1.006 -2.668 -1.281; H 2.182 -2.346 -2.550; H 3.121 -0.705 -3.542; H 2.546 0.502 -4.687; H 3.240 1.012 -3.159; H -0.020 3.447 -3.256; H 1.686 3.066 -3.024; H 0.901 2.673 -4.542"}}, {"species": "Zn(C5Me5)", "name": "(pentamethylcyclopentadienyl)zinc", "formula": "C10H15Zn", "spin": "doublet", "⟨S²⟩_in_ωB97M-V": 0.752, "starts_relaxed": {"by the learned potential": 24, "by DFT, until clearly higher": 1}, "in_PBE0-D3(BJ)": {"bonds_to_the_centre": [{"ligand": "C5Me5", "count": 1, "binds": "by 5 of its 5 possible donor atoms", "distances_Å": {"Zn–C": [2.271, 2.271, 2.271, 2.271, 2.271]}, "sum_of_those_bonds'_orders": 0.43, "ligand's_intrinsic_charge_e": -0.9}], "centre's_charge_e": {"intrinsic": 0.91, "Bader": 0.49}, "centre's_intrinsic_spin_population": 0.88, "dipole_moment_D": 0.54, "highest_filled_level_eV": -5.47, "orbital_gap_eV": 3.0, "zero_point_energy_kJ_per_mol": 579.7, "entropy_at_298_K_J_per_mol_K": 476, "strongest_harmonic_infrared_bands_[cm⁻¹,km/mol]": [[341, 65], [1469, 37], [3033, 240], [3097, 58], [3128, 80]], "atoms_Å": "Zn 0.000 0.000 0.000; C -1.730 0.104 -2.890; C -1.663 0.517 -1.459; C -1.106 1.733 -0.965; C -0.492 2.813 -1.790; C -1.336 1.783 0.442; C -1.003 2.924 1.342; C -2.034 0.598 0.816; C -2.556 0.284 2.178; C -2.235 -0.185 -0.358; C -3.006 -1.459 -0.439; H -2.637 0.487 -3.370; H -1.743 -0.981 -2.999; H -0.880 0.482 -3.461; H -1.247 3.526 -2.135; H 0.252 3.379 -1.226; H 0.002 2.413 -2.676; H -1.821 3.651 1.380; H -0.113 3.459 1.006; H -0.820 2.592 2.365; H -3.564 0.688 2.317; H -1.927 0.709 2.961; H -2.614 -0.792 2.351; H -2.652 -2.096 -1.251; H -2.934 -2.035 0.485; H -4.069 -1.268 -0.618"}}, {"species": "C5Me5", "name": "pentamethylcyclopentadienyl radical", "formula": "C10H15", "smiles": "C[C]1C(C)=C(C)C(C)=C1C", "spin": "doublet", "⟨S²⟩_in_ωB97M-V": 0.767}], "run_times": ["search over shapes, conformers and spins, with the learned potential OrbMol-v2, 3 runs (25 to 51 atoms): 55 to 507 s each on 4 vCPUs (AMD EPYC).", "PBE0-D3(BJ) relaxations and vibrations, in the DFT code (51 atoms): 1,019 s on 32 vCPUs (AMD EPYC).", "single points in four functionals, with PBE0's charges and bond orders, in the DFT code (51 atoms): 338 s on 32 vCPUs (AMD EPYC).", "PBE0-D3(BJ) relaxations and vibrations, in the DFT code (26 atoms): 189 s on 16 vCPUs (AMD EPYC).", "single points in four functionals, with PBE0's charges and bond orders, in the DFT code (26 atoms): 120 s on 16 vCPUs (AMD EPYC).", "PBE0-D3(BJ) relaxations and vibrations, in the DFT code (25 atoms): 180 s on 8 vCPUs (AMD EPYC).", "single points in four functionals, with PBE0's charges and bond orders, in the DFT code (25 atoms): 133 s on 8 vCPUs (AMD EPYC).", "PBE0-D3(BJ) single points of the two unrelaxed fragments, in the DFT code (26 atoms): 14 s on 16 vCPUs (AMD EPYC)."]}